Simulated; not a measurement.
{"formula": "CsSrVBr6", "space_group": "P312", "property": "orbital make-up of the electronic states", "method": {"name": "r²SCAN+U+rVV10 (U = 1 eV on V), with Löwdin's projections of the states", "program": "our DFT code", "known_error": "In our tests on eleven compounds of Cr to Ni, VASP's U, which acts on other orbitals than our DFT code's, gave the d states 1 to 9 points more of the valence edge, in one made the lowest empty state another band's, and moved the d states' centre up by up to 0.4 eV and the anion's p down by up to 0.6 in the five where those were compared, while another choice of orbitals often changes a share by 10 to 60% of itself."}, "notes": ["Our DFT code projects the states on free atoms' orbitals, made orthogonal by Löwdin's method, and our own script averages over energy, so counts and shares are approximate.", "A shell's centre is the mean energy of the middle 80% of its filled states, over all its element's atoms, and its marks are the means around their 10% and 90% points. Its count includes its share of the bonds, so a formally empty shell has one too.", "Energies are from the valence-band top, and states are counted down to −17 eV. A shell may have gaps between its marks, so its centre is a mean and needn't be a level. Weight in a distant band can pull a mark far out, and the centre too.", "The U lowers the filled states of the shell that it acts on and raises the empty ones, so these figures depend on its size.", "The shares of the highest filled and the lowest empty state are means over any states that are degenerate with them. Those within 0.3 eV can differ, since a flatter band nearby can outweigh that state.", "The rest of the states lies in shells that aren't named, such as most elements' outer s, or in no orbital, as between the atoms. Most metals' empty p shells aren't projected on, so their neighbours' counts and shares take in part of that weight.", "The empty d shell of Sr is projected on for the shares, and not for the counts.", "The empty d shell of Cs isn't projected on, so the other atoms' shares take in part of that weight.", "The d shell of Sr is wide enough to take in part of the neighbours' states, so its weight in the filled states can be too high.", "These states are calculated without spin–orbit coupling, which would split Br 4p and Cs 5p.", "The remaining notes are on the crystal's structure and ground state.", "In our tests on five chlorides and bromides, the gap in r²SCAN with a U was up to 1.5 eV too narrow.", "r²SCAN+U+rVV10 can choose the wrong magnetic order, or give one to a crystal that really has none."], "caution": "The crystal's structure or ground state is in some doubt; see the notes after the results.", "structure": {"cell": {"a": 7.327, "c": 7.702}, "sites": [["Cs", "1a", 0, 0, 0], ["Sr", "1d", "1/3", "2/3", 0.5], ["V", "1f", "2/3", "1/3", 0.5], ["Br", "6l", 0.3859, 0.0473, 0.6956]], "relaxed_in": "r²SCAN+U+rVV10 (U = 1 eV on V)", "starting_structure": "a calculated one from the Alexandria database"}, "values": {"filled_shells": {"Cs 5p": {"electrons_per_atom": 6.0, "centre_eV": -6.89, "lower_mark_eV": -6.9, "upper_mark_eV": -6.8}, "V 3d": {"electrons_per_atom": 3.4, "centre_eV": -1.57, "lower_mark_eV": -3.2, "upper_mark_eV": -0.1}, "Br 4p": {"electrons_per_atom": 5.6, "centre_eV": -1.56, "lower_mark_eV": -2.8, "upper_mark_eV": -0.6}}, "shares_within_0.3_eV_of_the_valence_band_top_percent": {"V 3d": 59, "Br 4p": 39, "Sr 4d": 1, "the rest": 1}, "shares_within_0.3_eV_of_the_conduction_band_bottom_percent": {"V 3d": 86, "Br 4p": 12, "the rest": 1}, "shares_of_the_highest_filled_state_percent": {"V 3d": 55, "Br 4p": 43, "Sr 4d": 1, "the rest": 1}, "shares_of_the_lowest_empty_state_percent": {"V 3d": 88, "Br 4p": 9, "Sr 4d": 1, "the rest": 2}, "other_spins_edge_below_the_valence_band_top_eV": 0.47, "other_spins_edge_above_the_conduction_band_bottom_eV": 1.25, "top_and_bottom_have_opposite_spins": false}, "ground_state": {"method": "r²SCAN+U+rVV10", "program": "our DFT code", "energy_above_hull_meV_per_atom": 91, "magnetic_order": "ferromagnetic", "kind_of_order_is_decided_in_this_method": false}, "notes_on_the_results": {"notes": ["The highest energy at which Cs 5p holds most of the states is −6.84 eV, and the next band begins 3.25 eV above that.", "The remaining notes are on the crystal's structure and ground state.", "The magnetic order is undecided, since the lowest states are too close to rank with confidence. The spins lie 7.3 Å or more apart and hardly couple, so they would be paramagnetic at all but the lowest temperatures.", "The electrons with a U may settle in several states, and this is the lowest that a search found in this cell."]}, "run_times": {"this_property": ["Our DFT code, r²SCAN+U+rVV10 single point with density of states, 2 runs (9 atoms, 4×4×4 k-mesh, 648-point k-mesh for the density of states, spin-polarised): 60 to 68 s each on 16 vCPUs (Intel Xeon).", "Of these, the runs added for the analysis of the shells (methods run: r²SCAN+U+rVV10) used 16 vCPU-minutes.", "Of these, the runs added for the analysis of the band edges (methods run: r²SCAN+U+rVV10) used 18 vCPU-minutes.", "A calculation may also rest on runs that weren't added for it."]}}